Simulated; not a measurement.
{"formula": "La4CoO8", "space_group": "C2/c", "property": "orbital make-up of the electronic states", "method": {"name": "r²SCAN+U (U = 2.3 eV on Co), with Löwdin's projections of the states", "program": "our DFT code", "known_error": "In our tests on eleven compounds of Cr to Ni, VASP's U, which acts on other orbitals than our DFT code's, gave the d states 1 to 9 points more of the valence edge, in one made the lowest empty state another band's, and moved the d states' centre up by up to 0.4 eV and the anion's p down by up to 0.6 in the five where those were compared, while another choice of orbitals often changes a share by 10 to 60% of itself."}, "notes": ["Our DFT code projects the states on free atoms' orbitals, made orthogonal by Löwdin's method, and our own script averages over energy, so counts and shares are approximate.", "A shell's centre is the mean energy of the middle 80% of its filled states, over all its element's atoms, and its marks are the means around their 10% and 90% points. Its count includes its share of the bonds, so a formally empty shell has one too.", "What a shell has below the lowest energy that is counted, as in the 2s bands of N, O and F, is left out, so its count can be short.", "Energies are from the valence-band top, and states are counted down to −12 eV. A shell may have gaps between its marks, so its centre is a mean and needn't be a level. Weight in a distant band can pull a mark far out, and the centre too.", "The U lowers the filled states of the shell that it acts on and raises the empty ones, so these figures depend on its size.", "The shares of the highest filled and the lowest empty state are means over any states that are degenerate with them. Those within 0.3 eV can differ, since a flatter band nearby can outweigh that state.", "The rest of the states lies in shells that aren't named, such as most elements' outer s, or in no orbital, as between the atoms. Most metals' empty p shells aren't projected on, so their neighbours' counts and shares take in part of that weight.", "The d shell of La is wide enough to take in part of the neighbours' states, so its weight in the filled states can be too high.", "The f shell of La is empty in the free atom, so its count is mixed in from other states, and its weight in the filled states depends much on the projection.", "The remaining notes are on the crystal's structure and ground state.", "In our tests on oxides, the gap in r²SCAN with a U missed measured ones by 0.5 eV on average, and was about as often too wide as too narrow.", "r²SCAN+U can choose the wrong magnetic order, or give one to a crystal that really has none."], "caution": "The crystal's structure or ground state is in some doubt; see the notes after the results.", "structure": {"cell": {"a": 7.537, "b": 7.539, "c": 13.313, "beta": 106.32}, "sites": [["La", "8f", 0.1869, 0.1243, 0.1159], ["La", "8f", 0.1939, 0.3868, 0.617], ["Co", "4e", 0, 0.3729, 0.25], ["O", "4e", 0, 0.1311, 0.25], ["O", "4e", 0, 0.6143, 0.25], ["O", "8f", 0.0727, 0.3713, 0.4094], ["O", "8f", 0.1209, 0.102, 0.9386], ["O", "8f", 0.2437, 0.3719, 0.2541]], "relaxed_in": "r²SCAN+U (U = 2.3 eV on Co)", "starting_structure": "a calculated one from the Alexandria database"}, "values": {"filled_shells": {"La 5d": {"electrons_per_atom": 1.1, "centre_eV": -2.36, "lower_mark_eV": -4.2, "upper_mark_eV": -1.0}, "La 4f": {"electrons_per_atom": 0.2, "centre_eV": -1.52, "lower_mark_eV": -3.4, "upper_mark_eV": -0.5}, "Co 3d": {"electrons_per_atom": 6.9, "centre_eV": -3.44, "lower_mark_eV": -5.3, "upper_mark_eV": -0.7}, "O 2p": {"electrons_per_atom": 4.8, "centre_eV": -1.94, "lower_mark_eV": -4.1, "upper_mark_eV": -0.5}}, "shares_within_0.3_eV_of_the_valence_band_top_percent": {"O 2p": 83, "Co 3d": 7, "La 5d": 3, "La 4f": 2, "the rest": 4}, "shares_within_0.3_eV_of_the_conduction_band_bottom_percent": {"Co 3d": 51, "O 2p": 39, "La 5d": 4, "La 4f": 2, "the rest": 4}, "shares_of_the_highest_filled_state_percent": {"O 2p": 80, "Co 3d": 11, "La 5d": 3, "La 4f": 2, "the rest": 4}, "shares_of_the_lowest_empty_state_percent": {"Co 3d": 47, "O 2p": 41, "La 5d": 5, "La 4f": 1, "the rest": 5}, "other_spins_edge_below_the_valence_band_top_eV": 0.03, "other_spins_edge_above_the_conduction_band_bottom_eV": 0.18, "top_and_bottom_have_opposite_spins": true}, "ground_state": {"method": "r²SCAN+U", "program": "our DFT code", "energy_above_hull_meV_per_atom": 63, "magnetic_order": "ferromagnetic", "kind_of_order_is_decided_in_this_method": false}, "notes_on_the_results": {"notes": ["The remaining notes are on the crystal's structure and ground state.", "The crystal's relaxation began in space group I4_1/amd with 26 atoms in the primitive cell, and didn't keep that symmetry.", "The magnetic order is undecided, since the lowest states are too close to rank with confidence.", "The gap depends on the order: in r²SCAN+U and on the same k-points, another state, with opposed spins and no net moment, has a gap that is 0.14 eV wider.", "The electrons with a U may settle in several states, and this is the lowest that a search found in this cell."]}, "run_times": {"this_property": ["Our DFT code, r²SCAN+U single point with density of states (52 atoms, 48 k-points, 320-point k-mesh for the density of states, spin-polarised): 10 min on 16 vCPUs (AMD EPYC)."]}}